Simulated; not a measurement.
{"material": "amorphous GeO₂ on 4H-SiC", "family": "amorphous insulators on GaN and silicon carbide", "design": {"channel": "4H-SiC", "host": "Ge", "guest": null, "share": 0.3, "nitrogen": 0}, "what": "one periodic stack of amorphous GeO₂ and 4H-SiC(0001), with two interfaces", "formula": "C120Ge35H24O82Si120", "method": "Quenched from the melt with the learned potential PET-MAD, and partly relaxed in r²SCAN with the channel's inner planes held. The barriers use this stack's line-up, HSE06 edges for the channel, and dielectric-dependent PBE0 edges for the vibrating glass. The channel is two mirrored halves, whose backs are capped with hydrogen and face each other across a gap.", "check_against_measurements": {"summary": "Barriers for holes were compared with 18 photoemission values from three groups, mostly of simple oxides on GaN. A change of insulator within one group's values was 0.63 eV off, against 1.03 eV for predicting no change, but among the metal oxides alone it was hardly better than predicting no change. Barriers for electrons failed the same check (1.6 eV off, no better than no change), and oxynitrides, the interface's own dipole and the other properties are unchecked.", "properties": {"barrier for holes": {"bar": "missed, with an error in a change of 0.63 eV, where 0.5 was allowed and predicting no change gives 1.03", "least_change_taken_as_resolved": "0.65 eV"}}, "failed": {"barrier for electrons": "an error in a change of 1.63 eV, against a bar of 0.50 and 1.60 for predicting no change"}}, "known_limit": "Against 12 measured cases on GaN and SiC, ten of this method's conduction edges were within about 0.8 eV, as often high as low. MgO's was about 3 eV too low, and that of an oxide of Al and Ti 1.5 eV too high. So a change in the barrier for electrons between insulators was no better than predicting none.", "caveats": ["By our own rule, a cell is partly crystallised if its cations' strongest Bragg peak is over half a perfect crystal's. Glassy ones have 0.15 to 0.4 of it, and some lie between.", "The hybrid's gaps of these glasses can miss those of real films by about 2 eV either way. Silica's is 9.9 eV against a measured 8.9 (Afanas'ev and Stesmans, 2000), and MgO's barriers on GaN are 2.3 eV for holes and 0.1 for electrons, against a measured 1.2 and 2.8 (Supardan and colleagues, 2019)."], "quench_ps": 13.8, "partly_crystallised": false, "strongest_bragg_peak_of_the_cations": 0.263, "barriers_ev": {"electrons": -0.023, "holes": 3.531}, "r2scan_gap_at_one_k_point_ev": 2.199, "largest_force_left_ev_angstrom": 0.076, "structure_from_learned_potential": {"lattice_angstrom": [[9.228, 5.328, 0.0], [-9.228, 5.328, 0.0], [0.0, 0.0, 46.446]], "sites_fractional": [["Si", 0.0042, 0.5032, 0.5882], ["Si", 0.1662, 0.8348, 0.59], ["Si", 0.9977, 0.0013, 0.5907], ["Si", 0.1704, 0.3374, 0.5903], ["Si", 0.3363, 0.6737, 0.5885], ["Si", 0.3312, 0.166, 0.5904], ["Si", 0.4977, 0.5017, 0.5908], ["Si", 0.6658, 0.8362, 0.5907], ["Si", 0.503, 0.0029, 0.5894], ["Si", 0.6698, 0.3385, 0.5905], ["Si", 0.8365, 0.6677, 0.5887], ["Si", 0.8387, 0.1747, 0.5918], ["C", 0.1687, 0.6712, 0.5755], ["C", 0.3337, 0.0008, 0.577], ["C", 0.1657, 0.1678, 0.5769], ["C", 0.3343, 0.5039, 0.5762], ["C", 0.5032, 0.8372, 0.5751], ["C", 0.4998, 0.3347, 0.5774], ["C", 0.6674, 0.6685, 0.5777], ["C", 0.8326, 0.0037, 0.5776], ["C", 0.6701, 0.1713, 0.5773], ["C", 0.8351, 0.5009, 0.5754], ["C", 0.0015, 0.8372, 0.5762], ["C", 0.0036, 0.336, 0.5765], ["Si", 0.167, 0.6676, 0.5354], ["Si", 0.3331, 0.9999, 0.5361], ["Si", 0.1663, 0.1667, 0.5362], ["Si", 0.3333, 0.5004, 0.5358], ["Si", 0.5008, 0.834, 0.5354], ["Si", 0.4999, 0.3335, 0.5364], ["Si", 0.6664, 0.6669, 0.5363], ["Si", 0.8329, 0.0008, 0.5365], ["Si", 0.6677, 0.1676, 0.5363], ["Si", 0.8332, 0.4997, 0.5354], ["Si", 0.0004, 0.8343, 0.5358], ["Si", 0.0004, 0.3333, 0.5359], ["C", 0.1667, 0.5, 0.5224], ["C", 0.3333, 0.8333, 0.5224], ["C", 0.1667, 1.0, 0.5224], ["C", 0.3333, 0.3333, 0.5224], ["C", 0.5, 0.6667, 0.5224], ["C", 0.5, 0.1667, 0.5224], ["C", 0.6667, 0.5, 0.5224], ["C", 0.8333, 0.8333, 0.5224], ["C", 0.6667, 1.0, 0.5224], ["C", 0.8333, 0.3333, 0.5224], ["C", 0.0, 0.6667, 0.5224], ["C", 0.0, 0.1667, 0.5224], ["Si", 0.1667, 0.5, 0.4816], ["Si", 0.3333, 0.8333, 0.4816], ["Si", 0.1667, 1.0, 0.4816], ["Si", 0.3333, 0.3333, 0.4816], ["Si", 0.5, 0.6667, 0.4816], ["Si", 0.5, 0.1667, 0.4816], ["Si", 0.6667, 0.5, 0.4816], ["Si", 0.8333, 0.8333, 0.4816], ["Si", 0.6667, 1.0, 0.4816], ["Si", 0.8333, 0.3333, 0.4816], ["Si", 0.0, 0.6667, 0.4816], ["Si", 0.0, 0.1667, 0.4816], ["C", 0.1667, 0.6667, 0.468], ["C", 0.3333, 0.0, 0.468], ["C", 0.1667, 0.1667, 0.468], ["C", 0.3333, 0.5, 0.468], ["C", 0.5, 0.8333, 0.468], ["C", 0.5, 0.3333, 0.468], ["C", 0.6667, 0.6667, 0.468], ["C", 0.8333, 0.0, 0.468], ["C", 0.6667, 0.1667, 0.468], ["C", 0.8333, 0.5, 0.468], ["C", 0.0, 0.8333, 0.468], ["C", 0.0, 0.3333, 0.468], ["Si", 0.1667, 0.6667, 0.4274], ["Si", 0.3333, 0.0, 0.4274], ["Si", 0.1667, 0.1667, 0.4274], ["Si", 0.3333, 0.5, 0.4274], ["Si", 0.5, 0.8333, 0.4274], ["Si", 0.5, 0.3333, 0.4274], ["Si", 0.6667, 0.6667, 0.4274], ["Si", 0.8333, 0.0, 0.4274], ["Si", 0.6667, 0.1667, 0.4274], ["Si", 0.8333, 0.5, 0.4274], ["Si", 0.0, 0.8333, 0.4274], ["Si", 0.0, 0.3333, 0.4274], ["C", 1.0, 0.5, 0.414], ["C", 0.1667, 0.8333, 0.414], ["C", 0.0, 0.0, 0.414], ["C", 0.1667, 0.3333, 0.414], ["C", 0.3333, 0.6667, 0.414], ["C", 0.3333, 0.1667, 0.414], ["C", 0.5, 0.5, 0.414], ["C", 0.6667, 0.8333, 0.414], ["C", 0.5, 1.0, 0.414], ["C", 0.6667, 0.3333, 0.414], ["C", 0.8333, 0.6667, 0.414], ["C", 0.8333, 0.1667, 0.414], ["Si", 1.0, 0.5, 0.3732], ["Si", 0.1667, 0.8333, 0.3732], ["Si", 0.0, 0.0, 0.3732], ["Si", 0.1667, 0.3333, 0.3732], ["Si", 0.3333, 0.6667, 0.3732], ["Si", 0.3333, 0.1667, 0.3732], ["Si", 0.5, 0.5, 0.3732], ["Si", 0.6667, 0.8333, 0.3732], ["Si", 0.5, 1.0, 0.3732], ["Si", 0.6667, 0.3333, 0.3732], ["Si", 0.8333, 0.6667, 0.3732], ["Si", 0.8333, 0.1667, 0.3732], ["C", 0.1667, 0.6667, 0.3596], ["C", 0.3333, 0.0, 0.3596], ["C", 0.1667, 0.1667, 0.3596], ["C", 0.3333, 0.5, 0.3596], ["C", 0.5, 0.8333, 0.3596], ["C", 0.5, 0.3333, 0.3596], ["C", 0.6667, 0.6667, 0.3596], ["C", 0.8333, 0.0, 0.3596], ["C", 0.6667, 0.1667, 0.3596], ["C", 0.8333, 0.5, 0.3596], ["C", 0.0, 0.8333, 0.3596], ["C", 0.0, 0.3333, 0.3596], ["H", 0.1667, 0.6667, 0.3366], ["H", 0.3333, 0.0, 0.3366], ["H", 0.1667, 0.1667, 0.3366], ["H", 0.3333, 0.5, 0.3366], ["H", 0.5, 0.8333, 0.3366], ["H", 0.5, 0.3333, 0.3366], ["H", 0.6667, 0.6667, 0.3366], ["H", 0.8333, 0.0, 0.3366], ["H", 0.6667, 0.1667, 0.3366], ["H", 0.8333, 0.5, 0.3366], ["H", 0.0, 0.8333, 0.3366], ["H", 0.0, 0.3333, 0.3366], ["Si", 0.0005, 0.5037, 0.0005], ["Si", 0.1698, 0.8434, 0.9989], ["Si", 0.9957, 0.9989, 0.0002], ["Si", 0.1732, 0.3466, 0.9973], ["Si", 0.3403, 0.6732, 0.9994], ["Si", 0.3375, 0.1714, 0.0014], ["Si", 0.5099, 0.503, 0.9995], ["Si", 0.6718, 0.8376, 0.9996], ["Si", 0.5044, 0.0087, 0.0003], ["Si", 0.6675, 0.3342, 0.001], ["Si", 0.8346, 0.6704, 0.0014], ["Si", 0.8358, 0.1691, 0.0013], ["C", 0.1703, 0.6732, 0.0121], ["C", 0.3353, 0.0037, 0.0142], ["C", 0.1665, 0.1717, 0.0112], ["C", 0.3407, 0.5052, 0.0126], ["C", 0.5049, 0.8399, 0.0126], ["C", 0.5029, 0.3357, 0.0145], ["C", 0.6696, 0.671, 0.0142], ["C", 0.8343, 0.0026, 0.0146], ["C", 0.6705, 0.1716, 0.0145], ["C", 0.833, 0.5026, 0.0137], ["C", 0.0017, 0.8356, 0.0139], ["C", 0.0044, 0.3382, 0.0131], ["Si", 0.1675, 0.6682, 0.0535], ["Si", 0.3334, 0.0001, 0.0544], ["Si", 0.1663, 0.1681, 0.0533], ["Si", 0.3346, 0.5006, 0.0536], ["Si", 0.5009, 0.8344, 0.0537], ["Si", 0.5005, 0.3337, 0.0546], ["Si", 0.6668, 0.6675, 0.0544], ["Si", 0.8332, 0.0, 0.0545], ["Si", 0.6671, 0.1674, 0.0546], ["Si", 0.833, 0.5003, 0.0544], ["Si", 0.0004, 0.8336, 0.0543], ["Si", 0.0014, 0.3342, 0.0539], ["C", 0.1667, 0.5, 0.0676], ["C", 0.3333, 0.8333, 0.0676], ["C", 0.1667, 1.0, 0.0676], ["C", 0.3333, 0.3333, 0.0676], ["C", 0.5, 0.6667, 0.0676], ["C", 0.5, 0.1667, 0.0676], ["C", 0.6667, 0.5, 0.0676], ["C", 0.8333, 0.8333, 0.0676], ["C", 0.6667, 1.0, 0.0676], ["C", 0.8333, 0.3333, 0.0676], ["C", 0.0, 0.6667, 0.0676], ["C", 0.0, 0.1667, 0.0676], ["Si", 0.1667, 0.5, 0.1084], ["Si", 0.3333, 0.8333, 0.1084], ["Si", 0.1667, 1.0, 0.1084], ["Si", 0.3333, 0.3333, 0.1084], ["Si", 0.5, 0.6667, 0.1084], ["Si", 0.5, 0.1667, 0.1084], ["Si", 0.6667, 0.5, 0.1084], ["Si", 0.8333, 0.8333, 0.1084], ["Si", 0.6667, 1.0, 0.1084], ["Si", 0.8333, 0.3333, 0.1084], ["Si", 0.0, 0.6667, 0.1084], ["Si", 0.0, 0.1667, 0.1084], ["C", 0.1667, 0.6667, 0.122], ["C", 0.3333, 0.0, 0.122], ["C", 0.1667, 0.1667, 0.122], ["C", 0.3333, 0.5, 0.122], ["C", 0.5, 0.8333, 0.122], ["C", 0.5, 0.3333, 0.122], ["C", 0.6667, 0.6667, 0.122], ["C", 0.8333, 0.0, 0.122], ["C", 0.6667, 0.1667, 0.122], ["C", 0.8333, 0.5, 0.122], ["C", 0.0, 0.8333, 0.122], ["C", 0.0, 0.3333, 0.122], ["Si", 0.1667, 0.6667, 0.1626], ["Si", 0.3333, 0.0, 0.1626], ["Si", 0.1667, 0.1667, 0.1626], ["Si", 0.3333, 0.5, 0.1626], ["Si", 0.5, 0.8333, 0.1626], ["Si", 0.5, 0.3333, 0.1626], ["Si", 0.6667, 0.6667, 0.1626], ["Si", 0.8333, 0.0, 0.1626], ["Si", 0.6667, 0.1667, 0.1626], ["Si", 0.8333, 0.5, 0.1626], ["Si", 0.0, 0.8333, 0.1626], ["Si", 0.0, 0.3333, 0.1626], ["C", 1.0, 0.5, 0.1761], ["C", 0.1667, 0.8333, 0.1761], ["C", 0.0, 0.0, 0.1761], ["C", 0.1667, 0.3333, 0.1761], ["C", 0.3333, 0.6667, 0.1761], ["C", 0.3333, 0.1667, 0.1761], ["C", 0.5, 0.5, 0.1761], ["C", 0.6667, 0.8333, 0.1761], ["C", 0.5, 1.0, 0.1761], ["C", 0.6667, 0.3333, 0.1761], ["C", 0.8333, 0.6667, 0.1761], ["C", 0.8333, 0.1667, 0.1761], ["Si", 1.0, 0.5, 0.2168], ["Si", 0.1667, 0.8333, 0.2168], ["Si", 0.0, 0.0, 0.2168], ["Si", 0.1667, 0.3333, 0.2168], ["Si", 0.3333, 0.6667, 0.2168], ["Si", 0.3333, 0.1667, 0.2168], ["Si", 0.5, 0.5, 0.2168], ["Si", 0.6667, 0.8333, 0.2168], ["Si", 0.5, 1.0, 0.2168], ["Si", 0.6667, 0.3333, 0.2168], ["Si", 0.8333, 0.6667, 0.2168], ["Si", 0.8333, 0.1667, 0.2168], ["C", 0.1667, 0.6667, 0.2304], ["C", 0.3333, 0.0, 0.2304], ["C", 0.1667, 0.1667, 0.2304], ["C", 0.3333, 0.5, 0.2304], ["C", 0.5, 0.8333, 0.2304], ["C", 0.5, 0.3333, 0.2304], ["C", 0.6667, 0.6667, 0.2304], ["C", 0.8333, 0.0, 0.2304], ["C", 0.6667, 0.1667, 0.2304], ["C", 0.8333, 0.5, 0.2304], ["C", 0.0, 0.8333, 0.2304], ["C", 0.0, 0.3333, 0.2304], ["H", 0.1667, 0.6667, 0.2535], ["H", 0.3333, 0.0, 0.2535], ["H", 0.1667, 0.1667, 0.2535], ["H", 0.3333, 0.5, 0.2535], ["H", 0.5, 0.8333, 0.2535], ["H", 0.5, 0.3333, 0.2535], ["H", 0.6667, 0.6667, 0.2535], ["H", 0.8333, 0.0, 0.2535], ["H", 0.6667, 0.1667, 0.2535], ["H", 0.8333, 0.5, 0.2535], ["H", 0.0, 0.8333, 0.2535], ["H", 0.0, 0.3333, 0.2535], ["O", 0.0345, 0.8213, 0.7459], ["Ge", 0.2862, 0.1289, 0.6619], ["O", 0.5462, 0.3408, 0.9199], ["O", 0.959, 0.3226, 0.9188], ["O", 0.3867, 0.3301, 0.774], ["O", 0.6782, 0.6638, 0.9222], ["O", 0.8235, 0.8963, 0.7353], ["O", 0.0139, 0.5159, 0.6233], ["O", 0.4956, 0.8702, 0.6775], ["O", 0.6626, 0.1549, 0.9172], ["O", 0.606, 0.2718, 0.8637], ["O", 0.0357, 0.102, 0.8694], ["O", 0.9112, 0.5599, 0.6702], ["Ge", 0.5422, 0.6379, 0.8958], ["O", 0.1617, 0.1261, 0.9246], ["Ge", 0.9715, 0.488, 0.9288], ["O", 0.5911, 0.6066, 0.7553], ["O", 0.6502, 0.8364, 0.6264], ["Ge", 0.7418, 0.2477, 0.8496], ["O", 0.8538, 0.8349, 0.7926], ["O", 0.1843, 0.3792, 0.9621], ["Ge", 0.2636, 0.5383, 0.9395], ["O", 0.9939, 0.2312, 0.8169], ["O", 0.506, 0.9935, 0.6243], ["Ge", 0.3323, 0.4282, 0.649], ["Ge", 0.3209, 0.911, 0.7626], ["Ge", 0.0037, 0.6612, 0.64], ["O", 0.5453, 0.786, 0.8785], ["O", 0.3881, 0.054, 0.6736], ["O", 0.5678, 0.5228, 0.8725], ["O", 0.3376, 0.5642, 0.6698], ["Ge", 0.1925, 0.5608, 0.7564], ["Ge", 0.8844, 0.5043, 0.8081], ["O", 0.0604, 0.1076, 0.7697], ["Ge", 0.7533, 0.7037, 0.819], ["O", 0.0591, 0.5727, 0.729], ["O", 0.3293, 0.3015, 0.6733], ["Ge", 0.1938, 0.553, 0.6915], ["O", 0.3109, 0.544, 0.7834], ["Ge", 0.0537, 0.3919, 0.8376], ["O", 0.3521, 0.1731, 0.9663], ["Ge", 0.5183, 0.3452, 0.882], ["O", 0.8294, 0.1595, 0.9669], ["Ge", 0.2027, 0.2325, 0.8544], ["O", 0.9889, 0.5032, 0.9662], ["O", 0.863, 0.7899, 0.6707], ["O", 0.3536, 0.6792, 0.9644], ["Ge", 0.8255, 0.8259, 0.9446], ["O", 0.2102, 0.4023, 0.8523], ["Ge", 0.6365, 0.761, 0.735], ["O", 0.6094, 0.7004, 0.6997], ["Ge", 0.8164, 0.1586, 0.9299], ["O", 0.4841, 0.5007, 0.6258], ["O", 0.8248, 0.669, 0.965], ["Ge", 0.4976, 0.8397, 0.6408], ["O", 0.3719, 0.049, 0.9198], ["O", 0.5701, 0.5728, 0.8125], ["O", 0.222, 0.7294, 0.7726], ["O", 0.5487, 0.8439, 0.751], ["Ge", 0.5334, 0.163, 0.9395], ["O", 0.3346, 0.2376, 0.8765], ["O", 0.8289, 0.5152, 0.9199], ["O", 0.9882, 0.9988, 0.6255], ["Ge", 0.7387, 0.405, 0.6602], ["Ge", 0.8972, 0.2402, 0.6636], ["O", 0.8614, 0.544, 0.7733], ["Ge", 0.4591, 0.5195, 0.7814], ["O", 0.7927, 0.5942, 0.7205], ["O", 0.6859, 0.8361, 0.9645], ["O", 0.858, 0.197, 0.6266], ["O", 0.1177, 0.017, 0.6773], ["Ge", 0.6114, 0.9597, 0.7811], ["O", 0.5881, 0.8594, 0.8127], ["Ge", 0.9425, 0.6299, 0.7407], ["O", 0.4851, 0.0168, 0.7816], ["Ge", 0.2319, 0.0293, 0.9425], ["O", 0.0594, 0.5323, 0.8169], ["O", 0.2228, 0.1588, 0.8225], ["O", 0.041, 0.3744, 0.7617], ["O", 0.7529, 0.263, 0.6758], ["O", 0.5128, 0.0301, 0.9658], ["Ge", 0.9502, 0.9724, 0.6624], ["O", 0.975, 0.9724, 0.9657], ["O", 0.2391, 0.0102, 0.7749], ["O", 0.8517, 0.6611, 0.6233], ["Ge", 0.0065, 0.0305, 0.9038], ["O", 0.6303, 0.472, 0.6733], ["Ge", 0.3499, 0.8915, 0.6901], ["O", 0.1801, 0.3425, 0.6255], ["O", 0.8813, 0.0776, 0.6765], ["O", 0.3466, 0.6936, 0.6235], ["O", 0.6629, 0.3329, 0.9647], ["O", 0.3785, 0.531, 0.9137], ["Ge", 0.9673, 0.2142, 0.7798], ["O", 0.6752, 0.3448, 0.6254], ["O", 0.9468, 0.8517, 0.9148], ["O", 0.1979, 0.7199, 0.6801], ["Ge", 0.9466, 0.9063, 0.7608], ["O", 0.0545, 0.382, 0.6791], ["O", 0.7015, 0.0693, 0.8557], ["Ge", 0.6525, 0.8901, 0.8486], ["O", 0.8452, 0.614, 0.8301], ["O", 0.1515, 0.8222, 0.626], ["Ge", 0.6772, 0.5016, 0.9418], ["O", 0.8409, 0.0175, 0.9167], ["O", 0.5345, 0.4966, 0.9651], ["Ge", 0.2476, 0.1669, 0.786], ["O", 0.7871, 0.0961, 0.7725], ["O", 0.1689, 0.8691, 0.9636], ["O", 0.9184, 0.3554, 0.8634], ["O", 0.2854, 0.5663, 0.7243], ["O", 0.1555, 0.5908, 0.9194], ["O", 0.7638, 0.3159, 0.8139], ["Ge", 0.7315, 0.6422, 0.69], ["O", 0.7723, 0.8214, 0.8477], ["O", 0.32, 0.1558, 0.625], ["O", 0.3547, 0.9354, 0.7259]]}, "structure_after_r2scan": {"lattice_angstrom": [[9.228, 5.328, 0.0], [-9.228, 5.328, 0.0], [0.0, 0.0, 46.446]], "sites_fractional": [["Si", 0.0022, 0.4989, 0.588], ["Si", 0.1643, 0.8304, 0.5901], ["Si", 0.9958, 0.997, 0.5903], ["Si", 0.1691, 0.3332, 0.59], ["Si", 0.3348, 0.6697, 0.5887], ["Si", 0.33, 0.1616, 0.5903], ["Si", 0.4968, 0.4977, 0.5905], ["Si", 0.6648, 0.833, 0.5905], ["Si", 0.5019, 0.9998, 0.5894], ["Si", 0.6685, 0.3344, 0.5899], ["Si", 0.8348, 0.6644, 0.5887], ["Si", 0.837, 0.1703, 0.5911], ["C", 0.1674, 0.6673, 0.5757], ["C", 0.3325, 0.9971, 0.5771], ["C", 0.1646, 0.164, 0.577], ["C", 0.3333, 0.5008, 0.5763], ["C", 0.5017, 0.8341, 0.5754], ["C", 0.4984, 0.3311, 0.5774], ["C", 0.6662, 0.6655, 0.5778], ["C", 0.8315, 0.0002, 0.5774], ["C", 0.6687, 0.1677, 0.5771], ["C", 0.8338, 0.498, 0.5753], ["C", 0.0002, 0.8338, 0.5762], ["C", 0.0024, 0.3326, 0.5765], ["Si", 0.1669, 0.6671, 0.5355], ["Si", 0.3327, 0.999, 0.5361], ["Si", 0.166, 0.166, 0.5361], ["Si", 0.3331, 0.5, 0.5358], ["Si", 0.5006, 0.8335, 0.5354], ["Si", 0.4995, 0.3328, 0.5363], ["Si", 0.6663, 0.6664, 0.5363], ["Si", 0.8326, 0.0, 0.5363], ["Si", 0.6673, 0.1668, 0.5362], ["Si", 0.8331, 0.4993, 0.5354], ["Si", 0.0004, 0.8337, 0.5358], ["Si", 0.0004, 0.3329, 0.5358], ["C", 0.1667, 0.5, 0.5224], ["C", 0.3333, 0.8333, 0.5224], ["C", 0.1667, 1.0, 0.5224], ["C", 0.3333, 0.3333, 0.5224], ["C", 0.5, 0.6667, 0.5224], ["C", 0.5, 0.1667, 0.5224], ["C", 0.6667, 0.5, 0.5224], ["C", 0.8333, 0.8333, 0.5224], ["C", 0.6667, 1.0, 0.5224], ["C", 0.8333, 0.3333, 0.5224], ["C", 0.0, 0.6667, 0.5224], ["C", 0.0, 0.1667, 0.5224], ["Si", 0.1667, 0.5, 0.4816], ["Si", 0.3333, 0.8333, 0.4816], ["Si", 0.1667, 1.0, 0.4816], ["Si", 0.3333, 0.3333, 0.4816], ["Si", 0.5, 0.6667, 0.4816], ["Si", 0.5, 0.1667, 0.4816], ["Si", 0.6667, 0.5, 0.4816], ["Si", 0.8333, 0.8333, 0.4816], ["Si", 0.6667, 1.0, 0.4816], ["Si", 0.8333, 0.3333, 0.4816], ["Si", 0.0, 0.6667, 0.4816], ["Si", 0.0, 0.1667, 0.4816], ["C", 0.1667, 0.6667, 0.468], ["C", 0.3333, 0.0, 0.468], ["C", 0.1667, 0.1667, 0.468], ["C", 0.3333, 0.5, 0.468], ["C", 0.5, 0.8333, 0.468], ["C", 0.5, 0.3333, 0.468], ["C", 0.6667, 0.6667, 0.468], ["C", 0.8333, 0.0, 0.468], ["C", 0.6667, 0.1667, 0.468], ["C", 0.8333, 0.5, 0.468], ["C", 0.0, 0.8333, 0.468], ["C", 0.0, 0.3333, 0.468], ["Si", 0.1667, 0.6667, 0.4274], ["Si", 0.3333, 0.0, 0.4274], ["Si", 0.1667, 0.1667, 0.4274], ["Si", 0.3333, 0.5, 0.4274], ["Si", 0.5, 0.8333, 0.4274], ["Si", 0.5, 0.3333, 0.4274], ["Si", 0.6667, 0.6667, 0.4274], ["Si", 0.8333, 0.0, 0.4274], ["Si", 0.6667, 0.1667, 0.4274], ["Si", 0.8333, 0.5, 0.4274], ["Si", 0.0, 0.8333, 0.4274], ["Si", 0.0, 0.3333, 0.4274], ["C", 1.0, 0.5, 0.414], ["C", 0.1667, 0.8333, 0.414], ["C", 0.0, 0.0, 0.414], ["C", 0.1667, 0.3333, 0.414], ["C", 0.3333, 0.6667, 0.414], ["C", 0.3333, 0.1667, 0.414], ["C", 0.5, 0.5, 0.414], ["C", 0.6667, 0.8333, 0.414], ["C", 0.5, 1.0, 0.414], ["C", 0.6667, 0.3333, 0.414], ["C", 0.8333, 0.6667, 0.414], ["C", 0.8333, 0.1667, 0.414], ["Si", 1.0, 0.5, 0.3732], ["Si", 0.1667, 0.8333, 0.3732], ["Si", 0.0, 0.0, 0.3732], ["Si", 0.1667, 0.3333, 0.3732], ["Si", 0.3333, 0.6667, 0.3732], ["Si", 0.3333, 0.1667, 0.3732], ["Si", 0.5, 0.5, 0.3732], ["Si", 0.6667, 0.8333, 0.3732], ["Si", 0.5, 1.0, 0.3732], ["Si", 0.6667, 0.3333, 0.3732], ["Si", 0.8333, 0.6667, 0.3732], ["Si", 0.8333, 0.1667, 0.3732], ["C", 0.1667, 0.6667, 0.3596], ["C", 0.3333, 0.0, 0.3596], ["C", 0.1667, 0.1667, 0.3596], ["C", 0.3333, 0.5, 0.3596], ["C", 0.5, 0.8333, 0.3596], ["C", 0.5, 0.3333, 0.3596], ["C", 0.6667, 0.6667, 0.3596], ["C", 0.8333, 0.0, 0.3596], ["C", 0.6667, 0.1667, 0.3596], ["C", 0.8333, 0.5, 0.3596], ["C", 0.0, 0.8333, 0.3596], ["C", 0.0, 0.3333, 0.3596], ["H", 0.1667, 0.6667, 0.3366], ["H", 0.3333, 0.0, 0.3366], ["H", 0.1667, 0.1667, 0.3366], ["H", 0.3333, 0.5, 0.3366], ["H", 0.5, 0.8333, 0.3366], ["H", 0.5, 0.3333, 0.3366], ["H", 0.6667, 0.6667, 0.3366], ["H", 0.8333, 0.0, 0.3366], ["H", 0.6667, 0.1667, 0.3366], ["H", 0.8333, 0.5, 0.3366], ["H", 0.0, 0.8333, 0.3366], ["H", 0.0, 0.3333, 0.3366], ["Si", 0.9972, 0.4998, 0.0008], ["Si", 0.1666, 0.8386, 0.9992], ["Si", 0.9921, 0.9944, 0.0002], ["Si", 0.1688, 0.3414, 0.9979], ["Si", 0.3367, 0.6685, 0.9994], ["Si", 0.334, 0.1673, 0.0013], ["Si", 0.5054, 0.4983, 0.9998], ["Si", 0.6677, 0.8333, 0.9997], ["Si", 0.5014, 0.0043, 0.0004], ["Si", 0.6644, 0.3301, 0.0013], ["Si", 0.8313, 0.6656, 0.0018], ["Si", 0.8329, 0.1655, 0.0012], ["C", 0.1675, 0.6692, 0.012], ["C", 0.3327, 0.0002, 0.0141], ["C", 0.1635, 0.1677, 0.0111], ["C", 0.3373, 0.5014, 0.0127], ["C", 0.5014, 0.8358, 0.0125], ["C", 0.4996, 0.3315, 0.0146], ["C", 0.6665, 0.6673, 0.0142], ["C", 0.8314, 0.9993, 0.0144], ["C", 0.668, 0.1678, 0.0144], ["C", 0.8304, 0.4989, 0.0139], ["C", 0.9991, 0.8319, 0.014], ["C", 0.0009, 0.3345, 0.0133], ["Si", 0.1671, 0.6676, 0.0536], ["Si", 0.333, 0.9995, 0.0543], ["Si", 0.1655, 0.1671, 0.0534], ["Si", 0.3341, 0.4999, 0.0536], ["Si", 0.5004, 0.8337, 0.0538], ["Si", 0.4998, 0.3329, 0.0546], ["Si", 0.6662, 0.6668, 0.0544], ["Si", 0.8328, 0.9995, 0.0545], ["Si", 0.6667, 0.1669, 0.0546], ["Si", 0.8323, 0.4995, 0.0545], ["Si", 0.9998, 0.8329, 0.0544], ["Si", 0.0006, 0.3334, 0.054], ["C", 0.1667, 0.5, 0.0676], ["C", 0.3333, 0.8333, 0.0676], ["C", 0.1667, 1.0, 0.0676], ["C", 0.3333, 0.3333, 0.0676], ["C", 0.5, 0.6667, 0.0676], ["C", 0.5, 0.1667, 0.0676], ["C", 0.6667, 0.5, 0.0676], ["C", 0.8333, 0.8333, 0.0676], ["C", 0.6667, 1.0, 0.0676], ["C", 0.8333, 0.3333, 0.0676], ["C", 0.0, 0.6667, 0.0676], ["C", 0.0, 0.1667, 0.0676], ["Si", 0.1667, 0.5, 0.1084], ["Si", 0.3333, 0.8333, 0.1084], ["Si", 0.1667, 1.0, 0.1084], ["Si", 0.3333, 0.3333, 0.1084], ["Si", 0.5, 0.6667, 0.1084], ["Si", 0.5, 0.1667, 0.1084], ["Si", 0.6667, 0.5, 0.1084], ["Si", 0.8333, 0.8333, 0.1084], ["Si", 0.6667, 1.0, 0.1084], ["Si", 0.8333, 0.3333, 0.1084], ["Si", 0.0, 0.6667, 0.1084], ["Si", 0.0, 0.1667, 0.1084], ["C", 0.1667, 0.6667, 0.122], ["C", 0.3333, 0.0, 0.122], ["C", 0.1667, 0.1667, 0.122], ["C", 0.3333, 0.5, 0.122], ["C", 0.5, 0.8333, 0.122], ["C", 0.5, 0.3333, 0.122], ["C", 0.6667, 0.6667, 0.122], ["C", 0.8333, 0.0, 0.122], ["C", 0.6667, 0.1667, 0.122], ["C", 0.8333, 0.5, 0.122], ["C", 0.0, 0.8333, 0.122], ["C", 0.0, 0.3333, 0.122], ["Si", 0.1667, 0.6667, 0.1626], ["Si", 0.3333, 0.0, 0.1626], ["Si", 0.1667, 0.1667, 0.1626], ["Si", 0.3333, 0.5, 0.1626], ["Si", 0.5, 0.8333, 0.1626], ["Si", 0.5, 0.3333, 0.1626], ["Si", 0.6667, 0.6667, 0.1626], ["Si", 0.8333, 0.0, 0.1626], ["Si", 0.6667, 0.1667, 0.1626], ["Si", 0.8333, 0.5, 0.1626], ["Si", 0.0, 0.8333, 0.1626], ["Si", 0.0, 0.3333, 0.1626], ["C", 1.0, 0.5, 0.1761], ["C", 0.1667, 0.8333, 0.1761], ["C", 0.0, 0.0, 0.1761], ["C", 0.1667, 0.3333, 0.1761], ["C", 0.3333, 0.6667, 0.1761], ["C", 0.3333, 0.1667, 0.1761], ["C", 0.5, 0.5, 0.1761], ["C", 0.6667, 0.8333, 0.1761], ["C", 0.5, 1.0, 0.1761], ["C", 0.6667, 0.3333, 0.1761], ["C", 0.8333, 0.6667, 0.1761], ["C", 0.8333, 0.1667, 0.1761], ["Si", 1.0, 0.5, 0.2168], ["Si", 0.1667, 0.8333, 0.2168], ["Si", 0.0, 0.0, 0.2168], ["Si", 0.1667, 0.3333, 0.2168], ["Si", 0.3333, 0.6667, 0.2168], ["Si", 0.3333, 0.1667, 0.2168], ["Si", 0.5, 0.5, 0.2168], ["Si", 0.6667, 0.8333, 0.2168], ["Si", 0.5, 1.0, 0.2168], ["Si", 0.6667, 0.3333, 0.2168], ["Si", 0.8333, 0.6667, 0.2168], ["Si", 0.8333, 0.1667, 0.2168], ["C", 0.1667, 0.6667, 0.2304], ["C", 0.3333, 0.0, 0.2304], ["C", 0.1667, 0.1667, 0.2304], ["C", 0.3333, 0.5, 0.2304], ["C", 0.5, 0.8333, 0.2304], ["C", 0.5, 0.3333, 0.2304], ["C", 0.6667, 0.6667, 0.2304], ["C", 0.8333, 0.0, 0.2304], ["C", 0.6667, 0.1667, 0.2304], ["C", 0.8333, 0.5, 0.2304], ["C", 0.0, 0.8333, 0.2304], ["C", 0.0, 0.3333, 0.2304], ["H", 0.1667, 0.6667, 0.2535], ["H", 0.3333, 0.0, 0.2535], ["H", 0.1667, 0.1667, 0.2535], ["H", 0.3333, 0.5, 0.2535], ["H", 0.5, 0.8333, 0.2535], ["H", 0.5, 0.3333, 0.2535], ["H", 0.6667, 0.6667, 0.2535], ["H", 0.8333, 0.0, 0.2535], ["H", 0.6667, 0.1667, 0.2535], ["H", 0.8333, 0.5, 0.2535], ["H", 0.0, 0.8333, 0.2535], ["H", 0.0, 0.3333, 0.2535], ["O", 0.0071, 0.7793, 0.7503], ["Ge", 0.2772, 0.1121, 0.6614], ["O", 0.5368, 0.3255, 0.9203], ["O", 0.9573, 0.3212, 0.9189], ["O", 0.3549, 0.2873, 0.7714], ["O", 0.6631, 0.6449, 0.9224], ["O", 0.7967, 0.8557, 0.7372], ["O", 0.0088, 0.5078, 0.6233], ["O", 0.4866, 0.856, 0.6776], ["O", 0.6594, 0.1499, 0.917], ["O", 0.5703, 0.2336, 0.8637], ["O", 0.0178, 0.0655, 0.8682], ["O", 0.9029, 0.5507, 0.6699], ["Ge", 0.5235, 0.6113, 0.8969], ["O", 0.1492, 0.1062, 0.9239], ["Ge", 0.966, 0.4846, 0.9293], ["O", 0.56, 0.5633, 0.7549], ["O", 0.65, 0.8335, 0.6265], ["Ge", 0.7036, 0.2041, 0.8503], ["O", 0.8169, 0.7903, 0.7945], ["O", 0.1756, 0.3698, 0.9626], ["Ge", 0.2532, 0.5277, 0.9402], ["O", 0.9659, 0.1899, 0.8172], ["O", 0.5056, 0.9903, 0.6246], ["Ge", 0.3316, 0.4138, 0.6483], ["Ge", 0.2957, 0.8726, 0.7631], ["Ge", 0.9982, 0.6521, 0.6397], ["O", 0.5144, 0.7517, 0.879], ["O", 0.3726, 0.0322, 0.6746], ["O", 0.5482, 0.4968, 0.8731], ["O", 0.3342, 0.5471, 0.6696], ["Ge", 0.1629, 0.5209, 0.7562], ["Ge", 0.8447, 0.4577, 0.8087], ["O", 0.031, 0.0618, 0.7719], ["Ge", 0.7145, 0.656, 0.8204], ["O", 0.0301, 0.5359, 0.7313], ["O", 0.3236, 0.2856, 0.6729], ["Ge", 0.1886, 0.5304, 0.6902], ["O", 0.2768, 0.4961, 0.7831], ["Ge", 0.017, 0.3477, 0.8381], ["O", 0.3457, 0.1658, 0.9659], ["Ge", 0.4969, 0.3193, 0.8829], ["O", 0.8264, 0.1544, 0.9667], ["Ge", 0.1822, 0.2045, 0.8544], ["O", 0.9824, 0.4972, 0.9665], ["O", 0.8517, 0.7773, 0.6724], ["O", 0.3488, 0.6708, 0.9643], ["Ge", 0.8159, 0.8116, 0.9459], ["O", 0.177, 0.3678, 0.8528], ["Ge", 0.6101, 0.7208, 0.7354], ["O", 0.5909, 0.671, 0.6996], ["Ge", 0.8148, 0.1567, 0.9299], ["O", 0.484, 0.4939, 0.6257], ["O", 0.8182, 0.6593, 0.9653], ["Ge", 0.4967, 0.8362, 0.6405], ["O", 0.3673, 0.0388, 0.92], ["O", 0.5342, 0.5226, 0.8122], ["O", 0.2043, 0.6919, 0.7734], ["O", 0.5205, 0.802, 0.7512], ["Ge", 0.529, 0.1537, 0.9397], ["O", 0.3132, 0.2167, 0.8775], ["O", 0.8201, 0.5056, 0.92], ["O", 0.9835, 0.9884, 0.6253], ["Ge", 0.7343, 0.3921, 0.6596], ["Ge", 0.8881, 0.2236, 0.6629], ["O", 0.8204, 0.4962, 0.7739], ["Ge", 0.4263, 0.4744, 0.7806], ["O", 0.7726, 0.5691, 0.7208], ["O", 0.678, 0.8278, 0.9643], ["O", 0.8545, 0.1867, 0.626], ["O", 0.1072, 0.0022, 0.6765], ["Ge", 0.5838, 0.9167, 0.7814], ["O", 0.556, 0.8112, 0.8125], ["Ge", 0.912, 0.5901, 0.7427], ["O", 0.461, 0.9775, 0.7819], ["Ge", 0.2275, 0.0199, 0.9427], ["O", 0.02, 0.4862, 0.8171], ["O", 0.2168, 0.1411, 0.8228], ["O", 0.0136, 0.329, 0.7608], ["O", 0.7461, 0.2493, 0.6753], ["O", 0.5094, 0.0224, 0.9658], ["Ge", 0.9392, 0.9565, 0.6617], ["O", 0.9665, 0.9618, 0.9656], ["O", 0.2149, 0.9684, 0.7779], ["O", 0.8494, 0.6574, 0.6234], ["Ge", 0.9909, 0.0125, 0.904], ["O", 0.6216, 0.4535, 0.6727], ["Ge", 0.337, 0.8698, 0.6905], ["O", 0.1782, 0.3342, 0.6254], ["O", 0.8694, 0.0605, 0.676], ["O", 0.3456, 0.6891, 0.6238], ["O", 0.6579, 0.3263, 0.9647], ["O", 0.3593, 0.5056, 0.9144], ["Ge", 0.9396, 0.1727, 0.7802], ["O", 0.6739, 0.3371, 0.6248], ["O", 0.925, 0.8335, 0.9148], ["O", 0.1871, 0.6958, 0.6811], ["Ge", 0.9147, 0.8624, 0.7634], ["O", 0.0456, 0.3631, 0.6786], ["O", 0.6591, 0.0247, 0.8537], ["Ge", 0.6174, 0.8472, 0.8485], ["O", 0.8067, 0.5664, 0.8312], ["O", 0.1478, 0.814, 0.6265], ["Ge", 0.6677, 0.4888, 0.9423], ["O", 0.834, 0.0157, 0.9156], ["O", 0.5272, 0.4872, 0.9654], ["Ge", 0.2228, 0.1277, 0.7861], ["O", 0.7595, 0.0534, 0.7732], ["O", 0.1638, 0.8608, 0.9637], ["O", 0.8808, 0.305, 0.8639], ["O", 0.2617, 0.5334, 0.7244], ["O", 0.1505, 0.5879, 0.9201], ["O", 0.7261, 0.2699, 0.8144], ["Ge", 0.7203, 0.6224, 0.6896], ["O", 0.7348, 0.7756, 0.8486], ["O", 0.3201, 0.1481, 0.6251], ["O", 0.3294, 0.9062, 0.7266]]}, "definitions": "The barrier for holes is the channel's valence edge less the insulator's, and that for electrons is the insulator's conduction edge less the channel's. By our own rule, the glass's valence edge passes over one filled level for every 20 anions, which in oxides usually puts it 0.2 to 0.7 eV under the highest, and with nitrogen can put it further. Its conduction edge passes over up to as many empty levels that are spread over fewer than ten atoms.", "run_times": ["r²SCAN and HSE06 on the channel's crystal (8 atoms): 8 s on 16 vCPUs (Intel Xeon).", "melt, quench and vibrations of the glass with PET-MAD, 6 runs (114 atoms): 2,234 to 2,953 s each on 4 vCPUs (AMD EPYC).", "r²SCAN relaxation of the glass in the DFT code, 6 runs (114 atoms): 148 to 634 s each on 16 vCPUs (AMD EPYC, Intel Xeon).", "levels of the glass in the DFT code, once with HSE06 and twice with dielectric-dependent PBE0, 6 runs (114 atoms): 408 to 4,064 s each on 16 vCPUs (AMD EPYC, Intel Xeon).", "melt and quench of the insulator on the channel with PET-MAD, 10 runs (285 atoms): 1,454 to 3,726 s each on 16 vCPUs (AMD EPYC).", "r²SCAN relaxation of the stack in the DFT code, 10 runs (381 atoms): 184 to 346 s each on 16 vCPUs (AMD EPYC)."]}